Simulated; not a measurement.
{"formula": "C9H7CrO3", "space_group": "P-1", "property": "Bader charges", "method": {"name": "r²SCAN+rVV10, with Bader's analysis of the density", "program": "our DFT code", "known_error": "In our tests on over 100 crystals, our DFT code's and VASP's mean charges of an element differed by 0.01 e in the median, and by about 0.3 e at most, in perchlorates, where our DFT code's match a calculation with all the electrons."}, "notes": ["Sites are numbered by element in the order of the structure's list, and are given only where an element's atoms differ by 0.05 e or more.", "A Bader charge is not an oxidation state: in a salt it's usually smaller, and in an alloy it also counts how the atoms share the space.", "Our own script averages the atoms' charges, and gives any maximum of the density on a bond between two like atoms of a non-metal or metalloid to those atoms.", "The remaining notes are on the crystal's structure and ground state.", "In a crystal of molecules, the gap in r²SCAN+rVV10 was typically 35 to 45% narrower than by G₀W₀ in our tests."], "values": {"mean_charges_e": {"Cr": 1.21, "H": 0.08, "C": 0.21, "O": -1.22}, "charges_of_unlike_sites_e": {"H1": 0.1, "H2": 0.1, "H3": 0.11, "H4": 0.12, "H5": 0.04, "H6": 0.04, "H7": 0.05, "C1": -0.15, "C2": 0.84, "C3": -0.15, "C4": -0.15, "C5": -0.11, "C6": -0.14, "C7": 0.9, "C8": 0.85, "C9": 0.01}, "mean_basin_volumes_Å3": {"Cr": 8.8, "H": 6.4, "C": 9.8, "O": 19.8}}, "structure": {"cell": {"a": 7.431, "b": 7.645, "c": 8.235, "alpha": 79.33, "beta": 81.12, "gamma": 63.76}, "sites": [["Cr", "2i", 0.0727, 0.3761, 0.1745], ["H", "2i", 0.021, 0.7631, 0.4845], ["H", "2i", 0.1984, 0.7338, 0.9702], ["H", "2i", 0.1905, 0.0055, 0.0453], ["H", "2i", 0.328, 0.5863, 0.6817], ["H", "2i", 0.3674, 0.7879, 0.3864], ["H", "2i", 0.3591, 0.9745, 0.4891], ["H", "2i", 0.4764, 0.9452, 0.285], ["C", "2i", 0.0177, 0.7881, 0.6098], ["C", "2i", 0.0711, 0.364, 0.797], ["C", "2i", 0.0945, 0.0881, 0.1427], ["C", "2i", 0.1103, 0.7743, 0.8657], ["C", "2i", 0.1528, 0.0757, 0.3024], ["C", "2i", 0.1793, 0.6956, 0.7134], ["C", "2i", 0.2264, 0.4035, 0.3095], ["C", "2i", 0.2981, 0.3443, 0.0325], ["C", "2i", 0.3499, 0.9397, 0.3691], ["O", "2i", 0.1546, 0.2059, 0.7611], ["O", "2i", 0.3233, 0.424, 0.3956], ["O", "2i", 0.4522, 0.3121, 0.9571]], "relaxed_in": "r²SCAN+rVV10", "starting_structure": "a measured one from the Crystallography Open Database"}, "ground_state": {"method": "r²SCAN+rVV10", "program": "our DFT code", "energy_above_hull_meV_per_atom": 343, "magnetic_order": "none"}, "notes_on_the_results": {"notes": ["The basins leave out 2% of the cell, where the density is under 0.001 electrons per bohr³.", "The remaining notes are on the crystal's structure and ground state.", "Its volume ends 7% smaller than in the measured structure from which it began. The calculation leaves out thermal and zero-point expansion."]}, "run_times": {"this_property": ["Our DFT code, r²SCAN+rVV10 single point with Bader charges (40 atoms, 120 k-points): 37 s on 16 vCPUs (AMD EPYC)."]}}